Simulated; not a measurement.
{"material": "amorphous SiO₂/largely crystalline HfO₂ with an oxide layer of 75% Sc and 25% In", "family": "dipole layers between amorphous silica and largely crystalline hafnia", "design": {"dopant": "Sc", "codopant": "In", "share": 25}, "added_cations_1e14_per_cm2": {"In": 1.81, "Sc": 5.44}, "method": "Learned potentials made this structure. NEP89 quenched the two films, and PET-MAD relaxed them, and then, with every mass set to 25 u, melted the middle of the stack at 5000 K, held it at 3200 K for 4.5 ps, cooled it to 1400 K in 9 ps and then to 100 K, and relaxed it. r²SCAN at 500 eV (PAW, Γ point, dipole correction) then relaxed it for up to 12 steps, towards 0.12 eV/Å. Atoms tagged 0 stayed where the potentials put them, and those tagged 2 moved as one body. The undoped stacks' and crystalline oxides' values were calculated beforehand in the DFT code, with the same PAW files. A threshold shift is the vacuum step of a blank, which is the same stack with a layer of HfO₂, less this stack's.", "check_against_measurements": "This method missed its check: for six elements, differences between mean shifts were 0.32 V off, where 0.25 was allowed and predicting no change gives 0.44. That supports a large change's direction, and not its size. The other quantities are unchecked. No measured shift was compared for In. Measured with Sc alone, in other stacks: −0.05 V for a whole film of its oxide, with fixed charge taken out (Adachi et al., ECS Transactions 11(4), 157, 2007).", "limits": "There is no silicon channel, gate metal or fixed charge, and the layer was put at the interface by hand. The potentials have no explicit long-range electrostatics. PET-MAD's energies favour large dipoles more than r²SCAN's do, so it probably exaggerates differences between layers. The slab's free faces can set its gap. The melt's height is fixed by an assumed volume for each oxide, which the added thickness mostly repeats.", "note": "This is one small glass. Its step scatters from glass to glass by 0.6 to 1.2 V, depending on the layer, so only the mean of many is a prediction. A state's shares are as the DFT code divides it among the atoms, and another division would give other shares.", "zero_of_the_shifts": "The blank only adds HfO₂ to HfO₂, which should shift nothing, yet its vacuum step lies 0.26 ± 0.05 V from that of the stack with no layer, for an unknown cause. So the zero of these shifts is unsure by about that much, and those from the blank were mostly more negative than the measured ones. This layer's mean shift is negative from the blank and positive from the stack with no layer, so the calculation doesn't show which way it moves a threshold.", "threshold_shift_of_all_cells_V": {"mean": -0.006, "standard_error": 0.071, "cells": 124, "mean_from_the_stack_with_no_layer": 0.261}, "r2SCAN": {"vacuum_step_hafnia_less_silica_eV": -1.45, "slab_gap_eV": 3.888, "highest_filled_state_shares": {"O": 0.94, "Si": 0.02, "Hf": 0.0, "In": 0.0, "Sc": 0.04}, "lowest_empty_state_shares": {"O": 0.4, "Si": 0.0, "Hf": 0.59, "In": 0.01, "Sc": 0.0}, "threshold_shift_V": 0.081, "largest_force_left_eV_per_angstrom": 0.108, "dopants": {"In": {"effective_coordination_number": 4.22, "oxygen_bond_angstrom": 2.118, "share_of_its_oxygens_on_Si": 0.67, "share_of_its_oxygens_on_Hf": 0.33}, "Sc": {"effective_coordination_number": 4.86, "oxygen_bond_angstrom": 2.061, "share_of_its_oxygens_on_Si": 0.44, "share_of_its_oxygens_on_Hf": 0.56}}, "Si_O_Si_bridges": 39, "oxygens_on_one_Si": 18, "O_O_bonds": 0}, "structure_from_the_learned_potentials": {"cell_angstrom": [10.5, 10.5, 29.0], "elements": "O O Si O O O O Si Si O O Si O O O Si O O Si Si Si O O Si O O O Si O O Si Si O O O O O Si Si O O O Si Si O O Si O O Si O O O O O O O O O Si O Si Si O O O O Si Si O O Si Hf O O O Hf Hf O O O Hf O Hf O Hf Hf O O Hf Hf O O O O Hf O O O O Hf Hf O Hf Hf O O O O O O O O O Hf Hf Hf Hf O O O O O Hf O O Hf O O O O Hf O O O Hf Hf O O O Hf O O O O In O O O Sc O O Sc Sc O O O Sc O Sc Sc In O O", "tags": "10001011101011000110110111110011001110110101000100010101111001010000100011221212111121222222212221121212211211221112122212211111111212221122122111111111111111111111", "positions_angstrom": [[9.504, 2.64, 10.623], [0.514, 7.755, 8.154], [7.578, 5.099, 6.192], [5.448, 2.96, 7.546], [8.079, 0.319, 10.764], [6.96, 9.418, 5.975], [7.124, 0.378, 14.545], [5.135, 3.001, 11.197], [2.508, 0.628, 9.527], [1.35, 4.02, 5.608], [0.71, 2.549, 16.575], [0.034, 3.964, 6.592], [0.994, 6.321, 12.026], [8.773, 2.379, 15.321], [3.249, 5.728, 5.838], [6.077, 6.374, 8.446], [7.47, 6.648, 5.618], [9.997, 5.789, 9.961], [9.494, 1.044, 10.417], [3.808, 7.034, 6.602], [5.331, 5.895, 11.419], [5.883, 4.375, 11.79], [5.039, 7.69, 5.773], [2.906, 2.814, 13.455], [1.849, 4.068, 10.895], [5.963, 1.74, 10.622], [3.714, 6.02, 11.501], [6.92, 9.329, 14.946], [6.71, 7.757, 7.879], [0.316, 5.029, 7.784], [6.613, 0.342, 10.015], [7.256, 1.994, 14.873], [4.504, 6.445, 7.976], [2.979, 3.756, 7.679], [6.904, 2.986, 13.669], [0.039, 0.34, 11.461], [8.07, 0.418, 18.047], [4.164, 3.02, 8.503], [9.841, 6.371, 11.556], [4.02, 2.61, 12.257], [4.05, 3.232, 5.355], [2.001, 6.231, 9.535], [5.555, 2.891, 5.94], [1.495, 8.682, 14.641], [9.461, 0.794, 8.786], [3.743, 1.508, 8.912], [9.966, 0.881, 7.257], [6.032, 9.461, 10.643], [0.534, 10.145, 6.944], [2.902, 4.169, 6.088], [2.411, 9.718, 8.683], [6.067, 6.313, 10.032], [6.595, 4.036, 5.428], [7.706, 8.858, 16.328], [0.008, 2.388, 6.98], [1.737, 1.731, 13.095], [1.288, 1.649, 9.338], [5.389, 8.876, 15.076], [8.907, 5.47, 12.488], [0.559, 6.25, 8.795], [9.084, 4.483, 6.026], [1.456, 0.374, 12.265], [1.488, 8.949, 7.598], [4.524, 3.776, 9.869], [8.576, 0.774, 6.446], [6.12, 1.372, 5.765], [6.996, 5.216, 7.728], [7.029, 0.372, 6.701], [2.187, 5.617, 11.064], [2.605, 8.134, 6.712], [6.599, 0.377, 8.325], [6.583, 7.89, 6.255], [1.747, 2.262, 18.204], [8.495, 3.884, 17.862], [6.516, 5.591, 23.637], [1.597, 0.343, 21.831], [4.436, 3.865, 19.543], [2.708, 9.09, 22.112], [3.233, 3.693, 17.843], [9.374, 3.841, 21.632], [0.75, 4.263, 18.689], [2.085, 5.576, 17.765], [8.504, 5.414, 15.26], [9.578, 3.622, 19.595], [4.074, 2.093, 23.601], [8.964, 7.278, 15.589], [0.122, 0.339, 23.218], [4.127, 0.343, 21.637], [9.323, 2.092, 23.592], [2.711, 2.092, 22.121], [7.958, 5.59, 22.109], [9.321, 5.595, 23.588], [6.518, 9.086, 23.637], [5.431, 2.084, 19.617], [1.265, 2.091, 23.645], [5.373, 0.337, 23.222], [4.125, 3.84, 21.637], [2.608, 0.194, 11.103], [2.704, 7.604, 14.39], [6.844, 3.838, 21.83], [4.467, 7.334, 19.518], [5.371, 7.338, 23.215], [8.729, 6.956, 17.694], [5.372, 3.839, 23.222], [7.96, 2.09, 22.114], [8.502, 5.594, 19.924], [5.682, 5.617, 19.902], [1.594, 3.841, 21.831], [2.642, 0.405, 18.141], [5.804, 4.099, 17.919], [9.372, 7.339, 21.626], [6.844, 0.339, 21.827], [0.887, 7.054, 18.567], [6.03, 7.293, 17.986], [9.743, 3.801, 16.243], [0.119, 3.84, 23.22], [6.842, 9.288, 18.231], [2.708, 5.592, 22.115], [1.264, 5.593, 23.639], [9.376, 0.344, 21.63], [0.081, 9.337, 19.047], [4.122, 7.338, 21.631], [6.517, 2.087, 23.641], [4.242, 0.373, 19.49], [2.961, 2.197, 20.016], [3.302, 7.446, 17.81], [1.854, 8.956, 18.127], [8.159, 2.185, 19.996], [2.24, 4.293, 13.51], [5.443, 9.116, 19.772], [2.936, 9.02, 19.949], [0.119, 7.34, 23.212], [8.164, 8.951, 19.872], [1.591, 7.341, 21.82], [4.074, 9.088, 23.587], [7.958, 9.089, 22.107], [7.063, 5.597, 18.393], [0.165, 1.878, 19.395], [6.842, 7.34, 21.82], [1.266, 9.087, 23.637], [9.643, 7.5, 19.428], [9.323, 9.091, 23.582], [4.072, 5.593, 23.592], [3.188, 5.52, 15.989], [0.58, 5.418, 16.182], [4.544, 7.057, 15.361], [6.278, 2.342, 16.138], [5.706, 5.352, 15.032], [3.081, 5.589, 19.793], [0.513, 3.377, 9.722], [9.261, 7.857, 11.38], [3.657, 2.623, 14.867], [4.703, 3.819, 15.976], [6.783, 1.993, 18.092], [7.837, 8.332, 13.992], [1.427, 9.703, 13.402], [0.177, 7.648, 14.631], [7.207, 4.935, 13.547], [6.121, 6.762, 12.528], [9.331, 0.379, 19.55], [1.651, 5.817, 14.478], [7.361, 8.394, 11.81], [5.52, 0.24, 17.878], [1.52, 9.228, 16.16]]}, "structure_after_r2SCAN": {"cell_angstrom": [10.5, 10.5, 29.0], "elements": "O O Si O O O O Si Si O O Si O O O Si O O Si Si Si O O Si O O O Si O O Si Si O O O O O Si Si O O O Si Si O O Si O O Si O O O O O O O O O Si O Si Si O O O O Si Si O O Si Hf O O O Hf Hf O O O Hf O Hf O Hf Hf O O Hf Hf O O O O Hf O O O O Hf Hf O Hf Hf O O O O O O O O O Hf Hf Hf Hf O O O O O Hf O O Hf O O O O Hf O O O Hf Hf O O O Hf O O O O In O O O Sc O O Sc Sc O O O Sc O Sc Sc In O O", "tags": "10001011101011000110110111110011001110110101000100010101111001010000100011221212111121222222212221121212211211221112122212211111111212221122122111111111111111111111", "positions_angstrom": [[9.489, 2.641, 10.609], [0.514, 7.755, 8.154], [7.578, 5.099, 6.192], [5.448, 2.96, 7.546], [8.087, 0.289, 10.754], [6.96, 9.418, 5.975], [7.321, 0.433, 14.238], [5.203, 3.034, 11.161], [2.502, 0.64, 9.493], [1.35, 4.02, 5.608], [0.922, 2.579, 16.396], [0.034, 3.964, 6.592], [1.075, 6.356, 11.963], [9.01, 2.429, 14.926], [3.249, 5.728, 5.838], [6.077, 6.374, 8.446], [7.47, 6.648, 5.618], [10.031, 5.754, 9.962], [9.489, 1.045, 10.412], [3.808, 7.034, 6.602], [5.357, 5.948, 11.402], [5.899, 4.432, 11.754], [5.039, 7.69, 5.773], [2.995, 2.806, 13.394], [1.89, 4.08, 10.808], [6.03, 1.78, 10.573], [3.744, 6.055, 11.459], [7.107, 9.411, 14.714], [6.71, 7.757, 7.879], [0.316, 5.029, 7.784], [6.618, 0.354, 9.996], [7.467, 2.036, 14.583], [4.504, 6.445, 7.976], [2.979, 3.756, 7.679], [6.988, 3.04, 13.442], [0.055, 0.376, 11.446], [8.457, 0.494, 17.768], [4.164, 3.02, 8.503], [9.927, 6.426, 11.513], [4.086, 2.589, 12.191], [4.05, 3.232, 5.355], [2.024, 6.251, 9.481], [5.555, 2.891, 5.94], [1.695, 8.715, 14.484], [9.461, 0.794, 8.786], [3.743, 1.508, 8.912], [9.966, 0.881, 7.257], [6.018, 9.473, 10.59], [0.534, 10.145, 6.944], [2.902, 4.169, 6.088], [2.411, 9.718, 8.683], [6.113, 6.352, 10.026], [6.595, 4.036, 5.428], [7.974, 8.998, 16.058], [0.008, 2.388, 6.98], [1.789, 1.755, 13.065], [1.28, 1.655, 9.296], [5.589, 8.974, 14.934], [9.021, 5.563, 12.493], [0.559, 6.25, 8.795], [9.084, 4.483, 6.026], [1.492, 0.425, 12.203], [1.488, 8.949, 7.598], [4.56, 3.798, 9.844], [8.576, 0.774, 6.446], [6.12, 1.372, 5.765], [6.996, 5.216, 7.728], [7.029, 0.372, 6.701], [2.239, 5.623, 10.991], [2.605, 8.134, 6.712], [6.599, 0.377, 8.325], [6.583, 7.89, 6.255], [2.111, 2.312, 17.924], [8.872, 3.922, 17.583], [6.932, 5.671, 23.346], [2.013, 0.423, 21.54], [4.825, 3.933, 19.261], [3.124, 9.17, 21.822], [3.604, 3.748, 17.572], [9.79, 3.922, 21.342], [1.192, 4.304, 18.532], [2.389, 5.62, 17.535], [8.621, 5.484, 15.181], [9.97, 3.687, 19.31], [4.49, 2.173, 23.311], [9.129, 7.358, 15.334], [0.538, 0.42, 22.928], [4.543, 0.424, 21.346], [9.739, 2.173, 23.302], [3.127, 2.173, 21.831], [8.374, 5.67, 21.818], [9.737, 5.676, 23.298], [6.934, 9.166, 23.347], [5.825, 2.162, 19.354], [1.681, 2.171, 23.354], [5.789, 0.417, 22.931], [4.541, 3.92, 21.347], [2.635, 0.235, 11.058], [2.925, 7.675, 14.232], [7.26, 3.918, 21.54], [4.854, 7.408, 19.224], [5.788, 7.418, 22.925], [9.046, 7.132, 17.442], [5.788, 3.919, 22.932], [8.376, 2.17, 21.824], [8.892, 5.667, 19.618], [6.087, 5.705, 19.61], [2.011, 3.921, 21.541], [3.027, 0.467, 17.868], [6.18, 4.161, 17.655], [9.788, 7.42, 21.335], [7.26, 0.419, 21.537], [1.256, 7.126, 18.321], [6.375, 7.364, 17.68], [9.989, 3.812, 15.897], [0.536, 3.921, 22.93], [7.231, 9.366, 17.982], [3.124, 5.673, 21.825], [1.68, 5.673, 23.348], [9.792, 0.425, 21.34], [0.467, 9.405, 18.818], [4.538, 7.418, 21.341], [6.933, 2.167, 23.351], [4.631, 0.449, 19.206], [3.357, 2.269, 19.727], [3.68, 7.539, 17.479], [2.214, 9.037, 17.887], [8.555, 2.255, 19.714], [2.336, 4.284, 13.393], [5.834, 9.181, 19.505], [3.339, 9.082, 19.666], [0.535, 7.42, 22.922], [8.553, 9.044, 19.611], [2.007, 7.421, 21.53], [4.49, 9.169, 23.297], [8.374, 9.17, 21.817], [7.432, 5.669, 18.086], [0.563, 1.938, 19.147], [7.258, 7.42, 21.529], [1.682, 9.168, 23.347], [10.01, 7.582, 19.163], [9.74, 9.171, 23.292], [4.489, 5.673, 23.302], [3.416, 5.553, 15.753], [0.83, 5.408, 15.988], [4.743, 7.173, 15.311], [6.565, 2.376, 15.902], [5.887, 5.438, 14.912], [3.48, 5.685, 19.497], [0.498, 3.383, 9.699], [9.335, 7.889, 11.244], [3.785, 2.634, 14.785], [4.953, 3.838, 15.781], [7.165, 2.068, 17.831], [7.982, 8.364, 13.772], [1.519, 9.709, 13.26], [0.392, 7.668, 14.5], [7.291, 5.004, 13.446], [6.171, 6.818, 12.484], [9.725, 0.459, 19.268], [1.881, 5.875, 14.316], [7.417, 8.411, 11.656], [5.909, 0.314, 17.624], [1.748, 9.312, 15.973]]}, "run_times": ["melt and quench of 2 cells with the learned potential PET-MAD, 64 runs (164 atoms): 2,433 to 5,319 s each on 4 vCPUs (AMD EPYC, Intel Xeon).", "r²SCAN relaxation, 126 runs (164 atoms): 102 to 1,076 s each on 16 vCPUs (AMD EPYC, Intel Xeon).", "HSE06 single point, 4 runs (164 atoms): 652 to 1,494 s each on 16 vCPUs (AMD EPYC, Intel Xeon)."]}